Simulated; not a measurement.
{"formula": "Ca3HfSi2O9", "space_group": "P2_1/c", "property": "spin–orbit splittings at the band edges", "method": {"name": "r²SCAN with spin–orbit coupling", "program": "dft", "known_error": "In our tests on 11 semiconductors with no atom heavier than tellurium, r²SCAN's split-off energies were typically 5% under the measured ones (in Carrier and Wei, arXiv:cond-mat/0403409), while its gaps are usually too narrow, and its spin splittings have had only one test against measurement (Sakano et al., arXiv:1205.3005)."}, "notes": ["The bands, and so the gap, were made self-consistent with spin–orbit coupling, with no atom moved.", "The crystal has an inversion, which with time reversal keeps every level twofold, so no band's spins are split.", "Coordinates of k are in the reciprocal axes of the conventional cell.", "The remaining notes are on the crystal's structure and ground state.", "The gap in r²SCAN is typically 20 to 30% too narrow, by our tests."], "structure": {"cell": {"a": 7.362, "b": 10.143, "c": 10.417, "beta": 91.27}, "sites": [["Ca", "4e", 0.1184, 0.1695, 0.0868], ["Ca", "4e", 0.3641, 0.0789, 0.3885], ["Ca", "4e", 0.3728, 0.6954, 0.4007], ["Hf", "4e", 0.1216, 0.562, 0.1156], ["Si", "4e", 0.1681, 0.6233, 0.6828], ["Si", "4e", 0.4011, 0.1366, 0.8077], ["O", "4e", 0.0853, 0.0035, 0.2549], ["O", "4e", 0.0929, 0.112, 0.5113], ["O", "4e", 0.1054, 0.7346, 0.2393], ["O", "4e", 0.1441, 0.6131, 0.5302], ["O", "4e", 0.3034, 0.0016, 0.7619], ["O", "4e", 0.3402, 0.6088, 0.0161], ["O", "4e", 0.3558, 0.2328, 0.2235], ["O", "4e", 0.3794, 0.1691, 0.9574], ["O", "4e", 0.384, 0.607, 0.728]], "relaxed_in": "r²SCAN", "starting_structure": "a calculated one from the Materials Project"}, "values": {"r²SCAN_gap_without_the_coupling_eV": 5.38, "r²SCAN_gap_with_the_coupling_eV": 5.38, "valence_top_at": "near k = (0.5, 0.29, 0)", "conduction_bottom_at": "Γ", "valence_spin_splitting_meV": 0, "valence_spin_splitting_coefficient_α_eV_Å": 0, "conduction_spin_splitting_meV": 0, "conduction_spin_splitting_coefficient_α_eV_Å": 0}, "ground_state": {"method": "r²SCAN", "program": "dft", "energy_above_hull_meV_per_atom": 0, "magnetic_order": "none"}, "notes_on_the_results": {"notes": ["Without the coupling, neither edge is a threefold level that lies clear of the other bands, so no split-off energy is given."]}, "run_times": {"this_property": ["r²SCAN+SOC single point with band energies (60 atoms, 12 k-points, with a search for the band edges over many further k-points): 87 s on 16 vCPUs (AMD EPYC)."]}}